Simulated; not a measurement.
{"formula": "BaSrRuO4", "space_group": "I4mm", "property": "plasma frequency and Fermi velocity", "method": {"name": "r²SCAN", "program": "The DFT code and BoltzTraP2 26.3.1", "known_error": "In our tests on 28 metals, its plasma frequencies missed the measured ones by 13% in the median and were mostly too high, most of all in the magnets Fe and FeSn, at 1.7 and 2.6 times the measured."}, "notes": ["BoltzTraP2 interpolated the bands from 525 irreducible k-points. The sums over the Fermi surface are at 300 K, without spin–orbit coupling. The plasma frequency is Drude's, unscreened. All electrons are taken to have one mean free path λ, which isn't calculated. Correlations that make electrons heavier are left out.", "These are the figures of the magnetic order that is given, and can change much with that order.", "The remaining notes are on the crystal's structure and ground state.", "Without a U, r²SCAN can turn an insulating oxide or halide with moments into a metal.", "r²SCAN can give a metal moments that are too large, or that the real one lacks, and can choose the wrong order."], "caution": "The crystal's structure or ground state is in some doubt; see the notes after the results.", "structure": {"cell": {"a": 3.945, "c": 13.063}, "sites": [["Ba", "2a", 0, 0, 0], ["Sr", "2a", 0, 0, 0.291], ["Ru", "2a", 0, 0, 0.649], ["O", "2a", 0, 0, 0.4887], ["O", "2a", 0, 0, 0.8041], ["O", "4b", 0, 0.5, 0.1534]], "relaxed_in": "r²SCAN", "starting_structure": "a calculated one, made by putting other elements into a structure from the Materials Project or the Crystallography Open Database and relaxing it with the learned potential PET-OMat"}, "values": {"plasma_frequency_eV": 2.4, "rms_fermi_velocity_1e5_m_per_s": 3.64, "resistivity_times_mean_free_path_1e-16_ohm_m2": 33.0, "lowest_plasma_frequency_eV": 0.51, "highest_plasma_frequency_eV": 2.92, "resistivity_times_mean_free_path_along_best_axis_1e-16_ohm_m2": 22.5, "resistivity_times_mean_free_path_along_worst_axis_1e-16_ohm_m2": 483, "spin_polarisation_of_current_percent": -95}, "ground_state": {"method": "r²SCAN", "program": "dft", "energy_above_hull_meV_per_atom": 19, "magnetic_order": "ferromagnetic", "kind_of_order_is_decided_in_this_method": false}, "notes_on_the_results": {"notes": ["The plasma frequency is 2.92 eV in the ab plane and 0.51 along c, with a root mean square of 2.40.", "The resistivity times λ is 22.5 × 10⁻¹⁶ Ω m² in the ab plane and 483 along c, with a harmonic mean of 33.0.", "The mean plasma frequency is 0.39 eV for the majority spin and 2.37 eV for the minority spin, which add in squares. In these sums the two spins have 0.01 and 0.23 states per eV and atom, with root-mean-square velocities of 3.21 and 3.65 × 10⁵ m/s. With one relaxation time, the current's spin polarisation is 95%, in favour of the minority spin.", "The remaining notes are on the crystal's structure and ground state.", "The magnetic order is undecided, since the lowest states are too close to rank with confidence.", "The Ru ions lie on a symmetry axis and, by a rough count from the net moment, may have their d level partly filled, and no run started from a Jahn–Teller distortion that alternates from ion to ion. So r²SCAN could have missed a gap that needs such a distortion, or an order of the orbitals or charges.", "The ground state leaves out spin–orbit coupling, which is strong on Ru, and can change or remove the moments, and with them the order and any gap."]}, "run_times": {"this_property": ["r²SCAN single point with band energies, 5 runs (7 atoms, 1,600 k-points, spin-polarised): from 18 s (bands at 87 k-points) to 37 s (bands at 320 k-points) on 16 vCPUs (AMD EPYC), summing to 2.4 min.", "BoltzTraP2, band interpolation and Boltzmann transport, 3 runs (7 atoms, 7 bands): from 6 s (210 irreducible k-points) to 7 s (525 irreducible k-points) on 4 vCPUs (AMD EPYC), summing to 20 s.", "Together these used 39 vCPU-minutes."]}}